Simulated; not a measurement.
{"formula": "BaPtS2", "space_group": "Cmcm", "property": "electric field gradients and quadrupole couplings", "method": {"name": "r²SCAN+rVV10", "program": "dft", "known_error": "In our tests on 74 crystals, 83 quadrupole couplings of various elements lay typically 10% from the measured ones, and within 25% four times in five, though small ones can be far off."}, "notes": ["The gradients are for atoms at rest. Vzz is the tensor's principal value of largest size. A coupling is the size of eQVzz/h, for the isotope's tabulated quadrupole moment Q (Stone, IAEA, INDC(NDS)-0833, 2021).", "Spin–orbit coupling is left out, which can move the gradients at and beside Pt. In our tests it moved some heavy elements' by next to nothing, and Bi's in Bi₂Se₃ by over half."], "caution": "The crystal's structure or ground state is in some doubt; see the notes after the results.", "values": {"sites": {"Ba": {"Vzz_1e21_V_per_m2": -13.2, "asymmetry": 0.75, "isotope": "137Ba", "quadrupole_coupling_size_MHz": 75.1, "highest_NQR_line_MHz": 40.9}, "Pt": {"Vzz_1e21_V_per_m2": null}, "S": {"Vzz_1e21_V_per_m2": -13.6, "asymmetry": 0.11, "Vzz_axis": "at 87° to its shortest bond (to Pt)", "isotope": "33S", "quadrupole_coupling_size_MHz": 22.9, "highest_NQR_line_MHz": 11.5}}}, "structure": {"cell": {"a": 6.713, "b": 10.636, "c": 5.701}, "sites": [["Ba", "4c", 0, 0.3483, 0.25], ["Pt", "4a", 0, 0, 0], ["S", "8g", 0.238, 0.095, 0.25]], "relaxed_in": "r²SCAN+rVV10", "starting_structure": "a calculated one from the Alexandria database"}, "ground_state": {"method": "r²SCAN+rVV10", "program": "dft", "energy_above_hull_meV_per_atom": 77, "magnetic_order": "none"}, "notes_on_the_results": {"notes": ["In 10²¹ V/m², Vzz comes out as −12.3 (asymmetry 0.04) at Pt. That isn't given as a value, since it's what is left of large parts that cancel, on which our codes have disagreed.", "Among the atoms of S, Vzz lies along 2 different directions.", "By Löwdin's projections, S's p orbital along the axis of Vzz holds 1.73 electrons, and the two across it 1.46 each on average. These counts move charge from anions to cations, so they compare only between sites with like neighbours, and to about 0.03 electron. In our tests such counts followed large changes of a gradient, but not always those of about 10%.", "The remaining notes are on the crystal's structure and ground state.", "In r²SCAN+rVV10, a gap as narrow as this crystal's is often half the real one, or less."]}, "run_times": {"this_property": ["r²SCAN+rVV10 single point with electric field gradients (8 atoms, 192 k-points): 17 s on 4 vCPUs (AMD EPYC).", "r²SCAN+rVV10 single point (8 atoms, 192 k-points): 22 s on 4 vCPUs (AMD EPYC).", "Together these used 2.6 vCPU-minutes."]}}